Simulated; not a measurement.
{"formula": "Ti2TeS3", "space_group": "Pm", "property": "band gap", "method": {"name": "HSE06, without phonons or spin–orbit coupling, but for the values that name the coupling", "program": "dft", "known_error": "In our tests HSE06 closed several narrow gaps, of up to 0.3 eV, and an optical one of 0.75 eV. A zero can also be false where the real crystal has a lower symmetry."}, "notes": ["The calculation keeps the crystal's symmetry, so it could miss a gap that needs orbitals or charges to order, or atoms to pair."], "structure": {"cell": {"a": 6.074, "b": 3.451, "c": 6.22, "beta": 89.69}, "sites": [["Ti", "1a", 0, 0, 0], ["Ti", "1b", 0.4778, 0.5, 0.0045], ["Te", "1a", 0.6595, 0, 0.6991], ["S", "1a", 0.3215, 0, 0.2223], ["S", "1b", 0.1564, 0.5, 0.7723], ["S", "1b", 0.8163, 0.5, 0.2075]], "relaxed_in": "r²SCAN+rVV10", "starting_structure": "a calculated one from the Open Quantum Materials Database"}, "values": {"band_gap_eV": 0.0, "band_gap_with_spin_orbit_eV": 0.0}, "ground_state": {"method": "r²SCAN+rVV10", "program": "dft", "energy_above_hull_meV_per_atom": 44, "band_gap_eV": 0.0, "band_gap_with_spin_orbit_eV": 0.0, "magnetic_order": "none"}, "notes_on_the_results": {"notes": ["The valence and conduction bands overlap, by at least 0.30 eV.", "When HSE06 is made self-consistent with spin–orbit coupling, any gap is still under 0.05 eV."]}, "run_times": {"this_property": ["HSE06 single point with band energies (6 atoms, 108 k-points, bands at 10 k-points): 18 s on 16 vCPUs (AMD EPYC).", "HSE06 single point (6 atoms, 108 k-points): 14 s on 16 vCPUs (AMD EPYC).", "HSE06+SOC single point with band energies (6 atoms, 108 k-points, bands at 2 k-points): 3.1 min on 16 vCPUs (Intel Xeon).", "Together these used 58 vCPU-minutes."]}}